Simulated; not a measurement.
{"formula": "ZnGa2Se3S", "space_group": "P1", "property": "band gap", "method": {"name": "HSE06, without phonons or spin–orbit coupling, but for the values that name the coupling", "program": "dft", "known_error": "In our tests on 150 semiconductors to which it gave 1 to 4 eV, HSE06 missed the measured gap by 0.3 eV on average, and was up to about 1 eV too narrow in ionic ones."}, "notes": ["The change that spin–orbit coupling makes to the gap is from HSE06 made self-consistent with it.", "In our tests on 16 gaps under 4 eV, HSE06 with the coupling was 0.2 eV narrower than measured on average, and it can be 1 eV narrower in an ionic crystal."], "values": {"band_gap_eV": 2.7, "gap_type": "direct", "valence_top_at": "Γ", "conduction_bottom_at": "Γ", "least_direct_gap_eV": 2.7, "band_gap_with_spin_orbit_eV": 2.58, "least_direct_gap_with_spin_orbit_eV": 2.58}, "structure": {"cell": {"a": 5.497, "b": 5.516, "c": 6.636, "alpha": 114.56, "beta": 113.7, "gamma": 90.62}, "sites": [["Zn", "1a", 0, 0, 0], ["Ga", "1a", 0.5117, 0.5116, 0.0023], ["Ga", "1a", 0.7547, 0.2665, 0.51], ["Se", "1a", 0.1374, 0.1189, 0.7362], ["Se", "1a", 0.3802, 0.8766, 0.2702], ["Se", "1a", 0.8995, 0.4077, 0.2699], ["S", "1a", 0.6274, 0.6269, 0.7513]], "relaxed_in": "r²SCAN", "starting_structure": "a calculated one from the Open Quantum Materials Database"}, "ground_state": {"method": "r²SCAN", "program": "dft", "energy_above_hull_meV_per_atom": 4, "band_gap_eV": 2.2, "magnetic_order": "none"}, "run_times": {"this_property": ["HSE06 single point (7 atoms, 64 k-points): 18 s on 16 vCPUs (AMD EPYC).", "r²SCAN+SOC single point with band energies (7 atoms, 45 k-points, with a search for the band edges over many further k-points): 15 s on 16 vCPUs (AMD EPYC).", "HSE06 single point with band energies (7 atoms, 48 k-points, bands at 3 k-points): 22 s on 16 vCPUs (AMD EPYC).", "HSE06+SOC single point (7 atoms, 48 k-points): 94 s on 16 vCPUs (AMD EPYC).", "Together these used 40 vCPU-minutes."]}}